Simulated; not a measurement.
{"formula": "Sc12Co6Bi", "space_group": "Im-3", "property": "optical response and colour of a metal", "method": {"name": "r²SCAN", "program": "dft", "known_error": "In our tests on 21 metals, its reflectance near 633 nm missed the measured one by 4 percentage points in the median, but by 19 to 28 in copper, TiN and AuAl₂, and in an earlier test by 38 in VN."}, "notes": ["The spectrum is that of independent particles, without local fields or spin–orbit coupling. The free electrons' damping isn't calculated, but taken as 0.1 eV. The transitions between bands are smeared by 0.1 eV, and their lifetimes, which would smooth peaks and dips, are left out.", "A reflectance is a flat surface's at normal incidence, and the colour is that of its mirror reflection in daylight. They and ε are means over polarisations. The film is free-standing and has that mean ε, and the sunlight is AM1.5G. The sphere is far smaller than the wavelength, and a value for a range is a mean over photon energy.", "The lowest plasmon is taken as the first energy at which ε₁ rises through zero with an ε₂ under 2, or under 5 if that zero is sharp. The strongest peak of energy loss can lie far higher. Over 8 eV ε₁ often grazes zero, so the plasmon can be many eV wide, and another zero could have counted. Its energy hasn't been tested against measurement.", "The remaining notes are on the crystal's structure and ground state.", "r²SCAN puts the magnetic metals Cr, Fe and Co too low in energy beside many of their compounds, so one that has been made can seem unstable, most of all where that element is among its competing phases."], "caution": "The crystal's structure or ground state is in some doubt; see the notes after the results.", "structure": {"cell": {"a": 9.005}, "sites": [["Sc", "24g", 0, 0.2023, 0.3006], ["Co", "12e", 0.1176, 0, 0.5], ["Bi", "2a", 0, 0, 0]], "relaxed_in": "r²SCAN", "starting_structure": "a calculated one from the Alexandria database"}, "values": {"unscreened_plasma_energy_of_free_electrons_eV": 2.06, "lowest_plasmon_eV": 13.56, "interband_onset_eV": null, "reflectance_percent": {"450 nm": 55, "550 nm": 54, "633 nm": 54, "650 nm": 54}, "permittivity_at_633_nm": {"ε1": 5.5, "ε2": 25}, "interband_ε2": {"0.5 eV": 48, "0.75 eV": 28, "1 eV": 22, "1.25 eV": 23, "1.5 eV": 22, "2 eV": 24, "3 eV": 16, "5 eV": 7.3}, "colour_CIELAB": {"L*": 78, "a*": 0, "b*": -1, "C*": 1}, "sunlight_absorbed_by_an_opaque_piece_percent": 47, "daylight_through_a_10_nm_film_percent": 19, "absorption_of_a_small_sphere_in_water_um2_per_um3": {"400 to 700 nm": 12, "700 to 1350 nm": 4.2}, "mean_interband_ε2_from_800_to_2500_nm": 26}, "ground_state": {"method": "r²SCAN", "program": "dft", "energy_above_hull_meV_per_atom": 38, "magnetic_order": "none", "kind_of_order_is_decided_in_this_method": false}, "notes_on_the_results": {"notes": ["The mean ε₁ first rises through zero at 0.26 eV, but with an ε₂ of 84 that is too damped to count as a plasmon. The lowest zero that is sharp, or has little loss, is the plasmon at 13.56 eV.", "The mean ε₂ of the transitions between bands is already over 1 at 0.3 eV, the lowest energy that is looked at, so no onset is given. A clear window, in which it stays under 1 just above the plasmon, is looked for only where the plasmon lies under 5 eV.", "The absorption of a small sphere of it in water has no strong, clear peak between 0.5 and 5 eV, but rises to 71 μm² per μm³ by 5 eV. The sphere's plasmon needs ε₁ near −3.5 and a small ε₂.", "The remaining notes are on the crystal's structure and ground state.", "The magnetic order is undecided, since the lowest states are too close to rank with confidence."]}, "run_times": {"this_property": ["r²SCAN single point with independent-particle optics (19 atoms, 6×6×6 k-mesh, 321 bands, k·p interpolation between the k-points): 3.9 min on 4 vCPUs (Intel Xeon)."]}}